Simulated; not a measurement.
{"formula": "MgNiPt4Ga2", "space_group": "P4/mmm", "property": "orbital make-up of the electronic states", "method": {"name": "r²SCAN, with Löwdin's projections of the states", "program": "our DFT code", "known_error": "In our tests on 61 crystals, our DFT code and VASP agreed within 0.05 eV on a centre and 1 point on a share nine times in ten, but another choice of orbitals often changes a share by 10 to 60% of itself, and typically moves a centre by 0.1 eV, or by 0.3 for an early metal's d and 0.7 for a metal's p."}, "notes": ["Our DFT code projects the states on free atoms' orbitals, made orthogonal by Löwdin's method, and our own script averages over energy, so counts and shares are approximate.", "A shell's centre is the mean energy of the middle 80% of its filled states, over all its element's atoms, and its marks are the means around their 10% and 90% points. Its count includes its share of the bonds, so a formally empty shell has one too.", "Energies are from the Fermi level, and states are counted down to −12 eV, or −17 for Ga 4s and Ga 4p. A shell may have gaps between its marks, so its centre is a mean and needn't be a level. Weight in a distant band can pull a mark far out, and the centre too.", "Densities of states are of both spins, and are converged to about 5%, except beside narrow peaks and in dips. Those at the Fermi level are averaged over about 0.1 eV, so beside a steep edge they take in its tail.", "The rest of the states lies in shells that aren't named, such as most elements' outer s, or in no orbital, as between the atoms. Most metals' empty p shells aren't projected on, so their neighbours' counts and shares take in part of that weight.", "These states are calculated without spin–orbit coupling, which would split Pt 5d."], "caution": "The crystal's structure or ground state is in some doubt; see the notes after the results.", "values": {"filled_shells": {"Ni 3d": {"electrons_per_atom": 8.9, "centre_eV": -1.34, "lower_mark_eV": -3.8, "upper_mark_eV": -0.4}, "Pt 5d": {"electrons_per_atom": 9.1, "centre_eV": -3.78, "lower_mark_eV": -5.9, "upper_mark_eV": -1.7}, "Ga 4s": {"electrons_per_atom": 1.2, "centre_eV": -7.68, "lower_mark_eV": -9.9, "upper_mark_eV": -1.9}, "Ga 4p": {"electrons_per_atom": 2.5, "centre_eV": -4.6, "lower_mark_eV": -7.5, "upper_mark_eV": -1.1}}, "states_at_the_fermi_level_per_eV_per_atom": 0.21, "mean_states_per_eV_per_atom_in_ranges_from_the_fermi_level": {"−1.5 to 0 eV": 0.86, "−0.3 to 0 eV": 0.42, "0 to 0.3 eV": 0.17, "0 to 1.5 eV": 0.34}, "shares_at_the_fermi_level_percent": {"Pt 5d": 42, "Ni 3d": 31, "Ga 4p": 15, "Ga 4s": 2, "the rest": 10}, "states_at_the_fermi_level_per_eV_per_atom_of_its_element": {"Ni 3d": 0.52, "Pt 5d": 0.18, "Ga 4s": 0.017, "Ga 4p": 0.13}}, "structure": {"cell": {"a": 4.015, "c": 7.065}, "sites": [["Mg", "1a", 0, 0, 0], ["Ni", "1d", 0.5, 0.5, 0.5], ["Pt", "4i", 0, 0.5, 0.2562], ["Ga", "1b", 0, 0, 0.5], ["Ga", "1c", 0.5, 0.5, 0]], "relaxed_in": "r²SCAN", "starting_structure": "a calculated one from the Open Quantum Materials Database"}, "ground_state": {"method": "r²SCAN", "program": "our DFT code", "energy_above_hull_meV_per_atom": 17, "magnetic_order": "antiferromagnetic", "kind_of_order_is_decided_in_this_method": false}, "notes_on_the_results": {"notes": ["Within 1.5 eV of the Fermi level the density of states, per eV and atom and averaged over about 0.1 eV, is highest (1.55) at −0.85 eV. It stays above half of that from −1.28 to −0.63 eV. Within 1.5 eV of the Fermi level it is lowest (0.16) at +0.15 eV.", "The remaining notes are on the crystal's structure and ground state.", "The magnetic order is undecided, since the lowest states are too close to rank with confidence. Only some starts reach its moments, and DFT often gives such a metal moments that the real one lacks, so this one's may not be real."]}, "run_times": {"this_property": ["Our DFT code, r²SCAN single point with density of states (16 atoms, 180 k-points, 1,440-point k-mesh for the density of states, spin-polarised): 95 s on 16 vCPUs (AMD EPYC)."]}}